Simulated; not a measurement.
{"formula": "Na2ZnB6O11", "space_group": "C2/c", "property": "band gap under pressure", "method": {"name": "r²SCAN, from cells of slightly less and more volume with the shape and atoms relaxed, at 0 K", "program": "dft", "known_error": "In our tests of r²SCAN on nine mostly stiff crystals without moments, the gap's dE/d ln V was on average 1.0 eV from the measured one and its dE/dP 7 meV per GPa, though a soft crystal's error per GPa can be many times that."}, "notes": ["The remaining notes are on the crystal's structure and ground state.", "The gap in r²SCAN is typically 20 to 30% too narrow, by our tests."], "structure": {"cell": {"a": 10.679, "b": 7.397, "c": 11.443, "beta": 111.96}, "sites": [["Na", "8f", 0.1441, 0.0874, 0.0352], ["Zn", "4e", 0, 0.3663, 0.25], ["B", "8f", 0.0931, 0.2981, 0.5118], ["B", "8f", 0.1188, 0.2937, 0.7361], ["B", "8f", 0.2356, 0.476, 0.1517], ["O", "4e", 0, 0.6274, 0.25], ["O", "8f", 0.022, 0.2351, 0.3962], ["O", "8f", 0.084, 0.2078, 0.6131], ["O", "8f", 0.1772, 0.4493, 0.5315], ["O", "8f", 0.1863, 0.1711, 0.8413], ["O", "8f", 0.2095, 0.453, 0.7496]], "relaxed_in": "r²SCAN", "starting_structure": "a calculated one from the Materials Project"}, "values": {"gap_slope_with_pressure_meV_per_GPa": 37.3, "gap_slope_with_log_volume_eV": -2.2, "least_direct_gap_slope_with_log_volume_eV": -2.89, "hydrostatic_bulk_modulus_GPa": 58.9}, "ground_state": {"method": "r²SCAN", "program": "dft", "energy_above_hull_meV_per_atom": 8, "band_gap_eV": 5.41, "magnetic_order": "none"}, "notes_on_the_results": {"notes": ["With 2% less and more volume (steps of 0.02 in ln V), and the shape and atoms relaxed, the pressure changes by +1.22 and −1.14 GPa, which is a bulk modulus of 58.9 GPa. Each 1% of volume changes a by 0.32%, b by 0.39% and c by 0.08%, and the angles too.", "The r²SCAN gap changes by +40 meV when squeezed and by −48 meV when stretched, so dE/d ln V is −2.20 eV and dE/dP is 37.3 meV per GPa.", "The least direct gap changes by +57 meV when squeezed and by −58 meV when stretched, so its dE/d ln V is −2.89 eV and its dE/dP is 49.0 meV per GPa.", "The remaining notes are on the crystal's structure and ground state.", "The crystal's relaxation began in space group Cc with 40 atoms in the primitive cell, and ended within 0.03 Å of the higher symmetry of space group C2/c."]}, "run_times": {"this_property": ["r²SCAN relaxation in a fixed cell, 9 runs (40 atoms, 96 k-points): from 25 s (1 step) to 71 s (6 steps) on 16 vCPUs (AMD EPYC), summing to 7.6 min.", "r²SCAN single point with band energies, 3 runs (40 atoms, 30 k-points): from 18 s (bands at 35 k-points) to 21 s (bands at 34 k-points) on 16 vCPUs (AMD EPYC), summing to 57 s.", "Together these used 2.3 vCPU-hours."]}}